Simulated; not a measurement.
{"formula": "TaHTeSe", "space_group": "R3m", "property": "orbital make-up of the electronic states", "method": {"name": "r²SCAN+rVV10, with Löwdin's projections of the states", "program": "our DFT code", "known_error": "In our tests on 61 crystals, our DFT code and VASP agreed within 0.05 eV on a centre and 1 point on a share nine times in ten, but another choice of orbitals often changes a share by 10 to 60% of itself, and typically moves a centre by 0.1 eV, or by 0.3 for an early metal's d and 0.7 for a metal's p."}, "notes": ["Our DFT code projects the states on free atoms' orbitals, made orthogonal by Löwdin's method, and our own script averages over energy, so counts and shares are approximate.", "A shell's centre is the mean energy of the middle 80% of its filled states, over all its element's atoms, and its marks are the means around their 10% and 90% points. Its count includes its share of the bonds, so a formally empty shell has one too.", "Energies are from the valence-band top, and states are counted down to −12 eV, or −17 for Ta 5d, Te 5s, Te 5p and Se 4p. A shell may have gaps between its marks, so its centre is a mean and needn't be a level. Weight in a distant band can pull a mark far out, and the centre too.", "The shares of the highest filled and the lowest empty state are means over any states that are degenerate with them. Those within 0.3 eV can differ, since a flatter band nearby can outweigh that state.", "The rest of the states lies in shells that aren't named, such as most elements' outer s, or in no orbital, as between the atoms. Most metals' empty p shells aren't projected on, so their neighbours' counts and shares take in part of that weight.", "These states are calculated without spin–orbit coupling, which would split Se 4p, Ta 5d and Te 5p.", "The remaining notes are on the crystal's structure and ground state.", "The gap in r²SCAN+rVV10 is typically 20 to 30% too narrow, by our tests.", "With spin–orbit coupling a gap in r²SCAN+rVV10 is usually too narrow, so it needn't be nearer the real one than the gap without."], "structure": {"cell": {"a": 3.508, "c": 21.13}, "sites": [["Ta", "3a", 0, 0, 0], ["H", "3a", 0, 0, 0.3374], ["Te", "3a", 0, 0, 0.7601], ["Se", "3a", 0, 0, 0.5865]], "relaxed_in": "r²SCAN+rVV10", "starting_structure": "a calculated one from the Alexandria database"}, "values": {"filled_shells": {"Ta 5d": {"electrons_per_atom": 4.0, "centre_eV": null, "lower_mark_eV": null, "upper_mark_eV": -0.7}, "H 1s": {"electrons_per_atom": 1.1, "centre_eV": -6.01, "lower_mark_eV": -7.1, "upper_mark_eV": -2.4}, "Te 5s": {"electrons_per_atom": 1.8, "centre_eV": -10.81, "lower_mark_eV": -12.2, "upper_mark_eV": -5.5}, "Te 5p": {"electrons_per_atom": 4.1, "centre_eV": -2.49, "lower_mark_eV": -5.4, "upper_mark_eV": -0.6}, "Se 4p": {"electrons_per_atom": 4.4, "centre_eV": -2.75, "lower_mark_eV": -5.0, "upper_mark_eV": -1.0}}, "shares_within_0.3_eV_of_the_valence_band_top_percent": {"Ta 5d": 38, "Te 5p": 30, "Se 4p": 22, "H 1s": 5, "Te 5s": 2, "the rest": 4}, "shares_within_0.3_eV_of_the_conduction_band_bottom_percent": {"Ta 5d": 60, "Te 5p": 19, "Se 4p": 12, "Te 5s": 2, "H 1s": 1, "the rest": 6}, "shares_of_the_highest_filled_state_percent": {"Ta 5d": 34, "Te 5p": 30, "Se 4p": 23, "H 1s": 8, "Te 5s": 2, "the rest": 4}, "shares_of_the_lowest_empty_state_percent": {"Ta 5d": 63, "Te 5p": 18, "Se 4p": 12, "Te 5s": 2, "H 1s": 1, "the rest": 5}}, "ground_state": {"method": "r²SCAN+rVV10", "program": "our DFT code", "energy_above_hull_meV_per_atom": 8, "magnetic_order": "none"}, "notes_on_the_results": {"notes": ["Part of Ta 5d lies far down, among the s bands, which pull its lower mark down to −8.5 eV, and can pull its centre too, which comes out at −3.23 eV, so neither is given as a value."]}, "run_times": {"this_property": ["Our DFT code, r²SCAN+rVV10 single point with density of states (4 atoms, 8×8×8 k-mesh, 18×18×18 k-mesh for the density of states): 14 s on 16 vCPUs (Intel Xeon)."]}}